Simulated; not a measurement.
{"material": "amorphous As₄₀Ge₁₁Te₄₉", "nominal_atomic_percent": {"As": 40.0, "Ge": 11.0, "Te": 49.0}, "how_its_cells_were_made": "A learned potential (a NEP) cooled 6 melts of about 100 atoms (starting temperature 1200 K) at 0.7 K/ps, under 0.3 GPa, and another, PET-MAD, annealed them. VASP, in r²SCAN+rVV10 without spin, then relaxed each glass's atoms and volume at 0 K. The melts were cooled under a load, which was chosen to bring six trial glasses near their measured densities. So fast a quench leaves more disorder than a real glass has, and the composition may really crystallise or unmix.", "cell": "Number 1 of 6. One cell's values scatter about the glass's.", "atoms_in_the_cell": {"As": 40, "Ge": 11, "Te": 49}, "structure": {"method": "A learned potential's quench, last relaxed in r²SCAN+rVV10 by our DFT code.", "cubic_cell_side_angstrom": 14.696, "positions_angstrom": {"As": [[13.84, 0.95, 2.15], [11.86, 8.19, 7.42], [0.24, 4.92, 14.47], [2.54, 3.14, 1.74], [14.47, 11.27, 0.1], [0.29, 7.85, 1.53], [5.76, 12.88, 11.88], [13.21, 9.12, 0.28], [12.89, 1.39, 4.38], [1.92, 12.32, 10.41], [5.57, 2.99, 3.66], [13.66, 13.2, 2.78], [7.62, 7.05, 12.96], [14.28, 7.57, 10.69], [2.06, 7.66, 11.08], [0.76, 10.16, 7.48], [7.9, 2.96, 2.7], [1.45, 7.93, 13.45], [1.89, 6.64, 8.25], [8.28, 5.44, 0.09], [5.11, 10.46, 11.97], [10.42, 6.74, 0.22], [14.3, 5.92, 8.84], [7.73, 0.5, 0.23], [4.68, 1.9, 1.55], [8.44, 12.72, 8.46], [11.17, 3.12, 3.98], [11.44, 10.59, 7.73], [6.18, 13.72, 8.22], [12.96, 12.25, 13.03], [8.47, 7.42, 6.73], [9.76, 14.4, 7.13], [9.18, 3.74, 13.17], [9.13, 1.74, 4.53], [7.22, 2.11, 13.09], [10.34, 8.3, 5.37], [11.91, 13.78, 4.51], [10.06, 7.22, 12.53], [7.91, 10.87, 6.89], [10.01, 10.76, 5.63]], "Ge": [[9.0, 1.72, 8.45], [1.37, 1.49, 3.15], [9.14, 5.19, 5.97], [6.52, 12.06, 5.23], [9.56, 8.86, 1.25], [2.2, 1.38, 8.9], [3.34, 8.45, 3.31], [11.93, 0.4, 10.71], [3.41, 13.75, 11.78], [9.87, 14.66, 13.82], [0.23, 4.4, 10.63]], "Te": [[0.83, 7.86, 6.2], [12.11, 14.15, 8.2], [6.71, 1.16, 9.59], [3.87, 5.05, 7.42], [6.92, 11.36, 2.75], [5.41, 5.57, 3.21], [4.11, 11.31, 5.87], [5.58, 7.31, 9.67], [7.84, 8.76, 3.26], [3.53, 1.58, 11.1], [2.6, 5.08, 11.46], [11.46, 13.04, 0.38], [9.82, 14.36, 3.04], [11.71, 9.9, 2.28], [13.17, 4.6, 12.56], [1.87, 10.47, 13.42], [5.36, 3.53, 14.29], [2.15, 13.88, 14.07], [3.82, 6.97, 14.26], [1.22, 2.48, 14.28], [14.05, 9.97, 9.7], [14.47, 2.25, 9.25], [4.0, 10.84, 9.62], [2.86, 14.08, 3.25], [9.86, 7.3, 8.94], [11.58, 4.31, 6.3], [8.41, 10.47, 14.22], [10.73, 2.75, 10.11], [0.53, 2.21, 5.6], [9.71, 13.71, 11.45], [8.83, 5.36, 3.34], [4.78, 8.68, 5.5], [1.8, 13.64, 8.12], [13.59, 6.54, 3.35], [6.4, 14.62, 5.71], [10.35, 9.82, 12.37], [10.87, 2.27, 14.54], [5.89, 13.38, 14.47], [7.15, 9.41, 10.54], [7.54, 3.51, 7.13], [2.6, 5.96, 3.42], [14.45, 14.38, 12.44], [13.37, 10.87, 5.97], [3.35, 2.46, 6.68], [4.7, 9.03, 1.08], [13.25, 4.29, 1.74], [0.76, 12.99, 4.74], [1.1, 9.81, 3.11], [7.03, 5.33, 11.06]]}}, "density": {"method": "The volume that VASP's r²SCAN+rVV10 gave after the learned potential's quench.", "known_error": "It was about 4% under the measured density in 32 chalcogenide glasses and films.", "g_per_cm3": 5.26}, "thermal_conductivity": {"method": "Calculated by the harmonic theory of Allen and Feldman, in r²SCAN+rVV10 without spin, by our plane-wave PAW DFT code. That relaxed the cell's atoms again at its volume, to 0.003 eV/Å, and found its force constants by perturbation theory, at 300 eV and Γ. They were interpolated to 4×4×4 wavevectors, with the long-ranged forces of the Born charges. A mode's diffusivity sums its couplings to the others by the heat flux, and we gave that sum's delta function a Gaussian's standard deviation of 0.33 meV, which is four spacings of the lower half of the modes. The modes have Bose–Einstein statistics, and the structure is frozen at every temperature. Anharmonicity, the long free paths of sound waves, any electrons' heat and a film's interfaces are left out.", "known_error": "It usually reads low, and it failed its check on changes. For about 35 chalcogenide glasses and films at room temperature, it gave a median of about 0.75 of the measured value, and 0.6 to 1.15 for eight in ten. Most bulk selenides read about 0.7, as did Ge₂Sb₂Te₅, the best-measured film, while one laboratory's films and two Te-rich glasses mostly read high. It followed the changes among bulk Ge–Ga–Se glasses, but among like tellurides it did worse than assuming none. Other temperatures are unchecked, and many such glasses soften or crystallise below 600 K.", "at_300_k_w_per_m_k": 0.13, "along_x_y_and_z_at_300_k_w_per_m_k": [0.125, 0.149, 0.115], "by_temperature_w_per_m_k": {"100 K": 0.121, "150 K": 0.126, "200 K": 0.128, "250 K": 0.129, "300 K": 0.13, "400 K": 0.131, "500 K": 0.131, "600 K": 0.131}}, "dielectric_response": {"method": "Perturbation theory in r²SCAN+rVV10 by our DFT code, on one shifted k-point, with the ions' part from the harmonic modes at Γ. One soft mode can dominate that part in a cell.", "known_error": "These weren't checked against measurements, and defect levels in a quenched cell's gap can inflate them. In 99 chalcogenide cells the electronic constant was a median 6% above that of a method in VASP, and the static one 9%. In this cell, the program warned that the k-points may be too few for this response.", "electronic_dielectric_constant": 14.2, "static_dielectric_constant": 19.3, "mean_born_charges_e": {"As": 0.39, "Ge": 1.99, "Te": -0.77}}, "run_times": ["r²SCAN+rVV10 relaxation, perturbation theory with a field and Allen–Feldman sums in our DFT code (100 atoms): 1,181 s on 16 vCPUs (AMD EPYC)."]}